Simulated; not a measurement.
{"formula": "VIr3", "space_group": "Pmmn", "property": "electric field gradients and quadrupole couplings", "method": {"name": "r²SCAN", "program": "dft", "known_error": "These runs use's own PAW data, which differ from the ground state's."}, "notes": ["The gradients are for atoms at rest. Vzz is the tensor's principal value of largest size. A coupling is the size of eQVzz/h, for the isotope's tabulated quadrupole moment Q (Stone, IAEA, INDC(NDS)-0833, 2021). A site's number counts its element's sites in the structure's order.", "Spin–orbit coupling is left out, which can move the gradients at and beside Ir. In our tests it moved some heavy elements' by next to nothing, and Bi's in Bi₂Se₃ by over half."], "caution": "Some of these results are doubtful; see the notes after them.", "values": {"sites": {"V": {"Vzz_1e21_V_per_m2": 1.46, "asymmetry": 0.3, "isotope": "51V", "quadrupole_coupling_size_MHz": 1.84, "highest_NQR_line_MHz": 0.39}, "Ir1": {"Vzz_1e21_V_per_m2": -9.42, "asymmetry": 0.5, "Vzz_axis": "along a", "isotope": "191Ir", "quadrupole_coupling_size_MHz": 186, "highest_NQR_line_MHz": 96.7}, "Ir2": {"Vzz_1e21_V_per_m2": 6.12, "asymmetry": 0.79, "Vzz_axis": "at 55° to its shortest bond (to Ir)", "isotope": "191Ir", "quadrupole_coupling_size_MHz": 121, "highest_NQR_line_MHz": 66.3}}}, "structure": {"origin_choice": 2, "cell": {"a": 4.317, "b": 5.429, "c": 4.712}, "sites": [["V", "2a", 0.25, 0.25, 0.1669], ["Ir", "2b", 0.25, 0.75, 0.1649], ["Ir", "4e", 0.25, 0.001, 0.6714]], "relaxed_in": "r²SCAN", "starting_structure": "a calculated one from the Alexandria database"}, "ground_state": {"method": "r²SCAN", "program": "dft", "energy_above_hull_meV_per_atom": 57, "magnetic_order": "none"}, "notes_on_the_results": {"notes": ["By Löwdin's projections in the DFT code, Ir1's d orbitals hold 7.86 electrons, and dxy + dx²−y² − (dxz + dyz)/2 − dz² is 0.00, with z along the axis of Vzz; Ir2's d orbitals hold 7.88 electrons, and dxy + dx²−y² − (dxz + dyz)/2 − dz² is +0.03, with z along the axis of Vzz. These counts move charge from anions to cations, so they compare only between sites with like neighbours, and to about 0.03 electron. A positive imbalance makes Vzz more positive, but uneven p orbitals, which aren't counted, often outweigh it.", "The gradient at Ir1 and Ir2 is less sure than the known error says.", "At V, a coarser mesh of k-points may change the gradient by up to a quarter, or by 0.04 × 10²¹ V/m² where it is small.", "The remaining notes are on the crystal's structure and ground state.", "The crystal lies 57 meV per atom above another structure of this formula, one from the Materials Project in space group P6_3/mmc.", "Another structure of this formula, a measured one (COD 1538096) in space group Pm-3m, lies 38 meV per atom below the crystal."]}, "run_times": {"this_property": ["r²SCAN single point with electric field gradients (8 atoms, 3,600 k-points): 2.5 min on 4 vCPUs (Intel Xeon).", "r²SCAN single point with electric field gradients on a coarser k-mesh as a check (8 atoms, 1,760 k-points): 47 s on 4 vCPUs (Intel Xeon).", "r²SCAN single point (8 atoms, 784 k-points): 53 s on 4 vCPUs (Intel Xeon).", "Together these used 16 vCPU-minutes."]}}